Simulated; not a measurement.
{"step": "NH3* + F* → NH2* + HF*", "face": "IrAl(110)", "about": "Part of a network of reactions for the thermal atomic layer deposition of IrAl on itself. The slab was cut from the crystal at rev-vdW-DF2's lattice (a = 3.006 Å), and is 6.5 Å thick, with its lowest 50% of atoms held and Al and Ir outermost. In rev-vdW-DF2 it had the lowest surface energy, by only 1 to 3%, of 8 endings of 5 low-index faces that aren't polar, each in its smallest cell, at chemical potentials midway between those of the film's equilibria with its two neighbouring solids. In rev-vdW-DF2's tests of this slab with Cl, CO and an adatom, a finer k-mesh than the energies' moved an energy of adsorption by up to 0.04 eV (2.2%), a wider cell (where the site was the same) by 0.02 eV (1.0%), and more held layers by 0.08 eV (4.1%), where the percentages are of those energies' mean size.", "method": "Plane-wave PAW DFT in our DFT code. rev-vdW-DF2 made the structures and vibrations, from starts that learned potentials proposed, and r²SCAN+rVV10, optB88-vdW and RPBE are single points on those structures. optB88-vdW is close kin to rev-vdW-DF2, so their agreement shows little, and RPBE has no dispersion, so it binds large fragments too weakly. A star marks what is adsorbed. Each fragment is alone in its cell on a clean face, where a film that grows is crowded and rough. Energies are electronic, with no zero-point energy unless they say so. The slab is Al32Ir32, with its lowest 32 atoms held, in a cell of 1.02 nm² by 22.5 Å, with a dipole correction. Its k-mesh is 2×2 shifted for structures and 3×3 for energies, which are extrapolated from a Gaussian smearing of 0.2 eV. Each energy had a search for lower electronic states. rev-vdW-DF2's also tested for a magnet, and the other methods have spin only where it found one. Wavenumbers are with the slab held still, so by the reduced mass the stretch of a bond to one of its atoms is too low, by up to about half where that atom is much the lighter. Reactants and products are each at their lowest found, and apart, from runs that aren't among those timed here. Atoms count as bonded within 1.22 times the sum of their covalent radii plus 0.1 Å, and hollows of different stacking aren't told apart.", "search": "The learned potential PET-MAD began 18 scans and 40 guesses with the bonds half made, and refined the lowest, which it also tried at 24 other places. Another learned potential climbed from 32 copies of the lowest tops. DFT tried 4 of the lowest paths, and a lower one may exist. Moves between sites and conformers are taken to be faster than the step. One calculator jumped between all these structures, which is the likely cause of any warning on its trajectory's energy.", "known_errors": ["Against 15 barriers of small molecules on Ru, Rh, Ir and NiAl, derived from measurements (three are those of functionals that match molecular beams, one of them RPBE), the mean absolute error was 0.41 eV (46% of the mean size) in rev-vdW-DF2, 0.50 (55%) in r²SCAN+rVV10, 0.35 (39%) in optB88-vdW and 0.16 (18%) in RPBE. On average rev-vdW-DF2 put the 7 from the gas 0.56 eV (77%) too low, the 5 splittings on the surface 0.29 eV (31%) too low and the 3 recombinations 0.28 eV (22%) too high. In rev-vdW-DF2, 29 differences between them of over 0.2 eV (0.87 on average) were 58% off, and 86% had the right sign. So rev-vdW-DF2 missed our pass mark (0.2 eV and 25%, with differences under 50% off and 85% right in sign). RPBE met it. Trends between faces are barely tested. No measured case had a halogen, a precursor or a large ligand, or was on Mo or a silicide.", "A random 162 steps were searched again on PET-MAD alone, about three times as hard and from another seed. In rev-vdW-DF2 its top was over 0.1 eV lower (about 14% of a typical barrier) in 24, and that much higher in 11. Only 10 of the lower ones were converged saddles that lead to the products, and those were at most 0.5 eV lower.", "As a test of the program alone, VASP made r²SCAN+rVV10 single points on the same structures for 1099 steps of smaller fragments without spin. Its barriers differed from our DFT code's by a mean 0.004 eV (0.6% of their mean size), and by at most 0.03."], "outcome": "The top is a saddle that was converged on DFT's forces, with a negative curvature along its mode. DFT relaxations from its two sides gave the structures before and after it. Those could stop at 0.05 eV/Å, so either may be a shelf and no true minimum.", "top_above_the_reactants_eV": {"rev-vdW-DF2": 1.08, "r²SCAN+rVV10": 1.12, "optB88-vdW": 1.14, "RPBE": 1.25, "range": "0.17 eV, 15% of their mean size (0.06 eV without RPBE)"}, "reaction_energy_eV": {"rev-vdW-DF2": 0.77, "r²SCAN+rVV10": 0.79, "optB88-vdW": 0.85, "RPBE": 0.89, "range": "0.12 eV, 15% of their mean size (0.08 eV without RPBE)", "signs": "agree"}, "rates": {"about": "By transition-state theory, at kT/h over the highest in free energy of the top and the two sides, with no tunnelling, diffusion or count of equivalent paths. Where two fragments meet, a constant is per site, and is to be multiplied by both coverages. The adsorbate's atoms vibrate harmonically on a rigid slab, with imaginary modes and those under 50 cm⁻¹ raised to that, which understates the entropy of what is loosely bound.", "°C": [200, 300, 400], "forward": {"rev-vdW-DF2_zero_point_change_to_the_top_eV": -0.13, "rev-vdW-DF2_prefactor_over_the_top_at_300_°C_per_s": "2.9e+11", "log10_rate_constant_per_s": {"rev-vdW-DF2": [1.3, 3.1, 4.3], "r²SCAN+rVV10": [1.0, 2.8, 4.1], "optB88-vdW": [0.7, 2.6, 3.9], "RPBE": [-0.5, 1.6, 3.1], "range": [1.8, 1.5, 1.2], "range_without_RPBE": [0.6, 0.5, 0.4]}}, "backward": {"rev-vdW-DF2_zero_point_change_to_the_top_eV": -0.04, "rev-vdW-DF2_prefactor_over_the_top_at_300_°C_per_s": "1.7e+12", "log10_rate_constant_per_s": {"rev-vdW-DF2": [9.3, 9.8, 10.1], "r²SCAN+rVV10": [9.1, 9.7, 10.0], "optB88-vdW": [9.5, 9.9, 10.3], "RPBE": [8.8, 9.4, 9.8], "range": [0.7, 0.5, 0.5], "range_without_RPBE": [0.4, 0.2, 0.3]}}}, "in_rev-vdW-DF2": {"apart": {"NH3*": "N to 1 Ir", "F*": "F to 1 Al", "HF*": "F to 1 Al", "NH2*": "N to 1 Al and 1 Ir"}, "along_the_path": {"before": {"eV_against_the_top_on_the_structures_mesh": -1.33, "parting_N1–H4_Å": 1.03, "forming_H4–F5_Å": 2.44, "bonded": "N to 1 Al; F to 1 Al"}, "top": {"eV_against_the_top_on_the_structures_mesh": 0.0, "parting_N1–H4_Å": 1.58, "forming_H4–F5_Å": 1.06, "bonded": "N to 1 Al and 1 Ir; F to 1 Al"}, "after": {"eV_against_the_top_on_the_structures_mesh": -0.28, "parting_N1–H4_Å": 2.5, "forming_H4–F5_Å": 0.96, "bonded": "N to 1 Al and 1 Ir"}}, "at_the_top": {"bonds_to_the_slab_Å": {"N1–Al(s)": [2.05], "N1–Ir(s)": [2.35], "F5–Al(s)": [2.03]}, "own_bonds_Å": {"N1–H2": 1.03, "N1–H3": 1.02, "H4–F5": 1.06}, "bader_charge_e": -0.79, "bader_charges_e": {"N1": -1.34, "H2": 0.37, "H3": 0.36, "H4": 0.64, "F5": -0.82}, "work_function_eV": {"clean": 5.22, "with_it": 4.76}, "d_band_centre_of_the_bonded_atoms_when_clean_eV": -1.69, "largest_move_of_a_slab_atom_Å": 0.27, "wavenumbers_cm-1": "289i 114 155 187 253 332 555 614 714 1110 1142 1474 1801 3290 3405", "structure_Å": "N1 0.00 0.00 1.70; H2 -0.48 -0.77 2.19; H3 0.05 0.80 2.34; H4 1.21 -0.97 2.00; F5 1.83 -1.80 2.18; Al(s) -1.29 0.20 0.12; Ir(s) 1.33 0.04 -0.23; Al(s) 2.21 -2.34 0.26"}}, "notes_on_the_results": {"doubts": ["The minimum just before the top, with the reactants side by side, lies 0.23 eV below them apart, so the barrier from there is that much higher."]}, "run_times": ["a search for a fragment's poses with the learned potential PET-MAD (68 atoms): 61 s on 16 vCPUs (AMD EPYC).", "a search for a step's saddles with the learned potential PET-MAD (69 atoms): 1,019 s on 16 vCPUs (AMD EPYC).", "rev-vdW-DF2 search for a saddle and its ends in our DFT code, with the learned potential PET-MAD choosing the steps, 2 runs (69 atoms): 230 to 401 s each on 16 vCPUs (AMD EPYC).", "rev-vdW-DF2 relaxation of a slab in our DFT code (64 atoms): 18 s on 16 vCPUs (AMD EPYC).", "rev-vdW-DF2 single point on a slab in our DFT code, with a search for lower electronic states, 3 runs (64 to 69 atoms): 18 to 339 s each on 16 vCPUs (AMD EPYC, Intel Xeon).", "r²SCAN+rVV10 single point on a slab in our DFT code, with a search for lower electronic states, 2 runs (64 to 69 atoms): 67 to 276 s each on 16 vCPUs (AMD EPYC, Intel Xeon).", "optB88-vdW single point on a slab in our DFT code, with a search for lower electronic states, 2 runs (64 to 69 atoms): 24 to 143 s each on 16 vCPUs (AMD EPYC, Intel Xeon).", "RPBE single point on a slab in our DFT code, with a search for lower electronic states, 2 runs (64 to 69 atoms): 18 to 68 s each on 16 vCPUs (AMD EPYC, Intel Xeon).", "searches for saddles and their ends with a learned potential, and not DFT (69 atoms): 8 s on one shared H100.", "rev-vdW-DF2 force constants of an adsorbate by finite differences in our DFT code (69 atoms): 237 s on 16 vCPUs (AMD EPYC)."]}